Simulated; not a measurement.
{"formula": "YbCd3O4", "space_group": "Cmmm", "property": "band gap", "method": {"name": "HSE06, without phonons or spin–orbit coupling", "program": "dft", "known_error": "In our tests HSE06 left no gap in two magnets that are measured to have one of about 1 eV or more."}, "notes": ["The calculation keeps the crystal's symmetry, so it could miss a gap that needs orbitals or charges to order, or atoms to pair.", "The remaining notes are on the crystal's structure and ground state.", "r²SCAN binds trivalent Yb too weakly, by about 0.6 eV for each Yb atom beyond its usual error, and divalent YbCl₂ by 0.4, in our tests against measurement. It also puts Yb's filled 4f levels too high, which narrows the gap of a compound of divalent Yb or closes it.", "r²SCAN can give a metal moments that are too large, or that the real one lacks, and can choose the wrong order."], "caution": "The crystal's structure or ground state is in some doubt; see the notes after the results.", "values": {"band_gap_eV": 0.0, "sizes_of_the_largest_moments_within_atomic_spheres_μB": {"Yb": 0.42}}, "structure": {"cell": {"a": 6.705, "b": 9.497, "c": 3.388}, "sites": [["Yb", "2a", 0, 0, 0], ["Cd", "2b", 0.5, 0, 0], ["Cd", "4f", 0.25, 0.25, 0.5], ["O", "4h", 0.2407, 0, 0.5], ["O", "4i", 0, 0.2495, 0]], "relaxed_in": "r²SCAN", "starting_structure": "a calculated one from the Open Quantum Materials Database"}, "ground_state": {"method": "r²SCAN", "program": "dft", "energy_above_hull_meV_per_atom": 83, "band_gap_eV": 0.0, "band_gap_with_spin_orbit_eV": 0.0, "magnetic_order": "ferromagnetic", "kind_of_order_is_decided_in_this_method": false}, "notes_on_the_results": {"notes": ["Neither spin has a gap at the Fermi level in HSE06.", "The remaining notes are on the crystal's structure and ground state.", "The magnetic order is undecided, since the lowest states are too close to rank with confidence.", "With an open 4f shell on Yb, the crystal may really have a gap: in our tests r²SCAN left none in NaYbS₂, to which HSE06 gave 2.2 eV."]}, "run_times": {"this_property": ["HSE06 single point with band energies (8 atoms, 128 k-points, bands at 5 k-points, spin-polarised): 6.2 min on 16 vCPUs (Intel Xeon)."]}}